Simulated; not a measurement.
{"formula": "CrO2", "space_group": "C2/m", "property": "magnetic ground state among collinear orders", "method": {"name": "r²SCAN+U (U = 1 eV on Cr)", "program": "dft", "known_error": "On oxides and halides with a U in our tests, it told rightly whether a magnet has a net moment or is an antiferromagnet in 158 of 184, missed measured ordered moments by 0.3 μB on average, and gave an order to 10 of 11 that really have none. Its competing phases and elements may have used any of our builds. Put on one zero, their energies agreed within 0.13 meV per atom in nine of ten, but about one magnetic run in fifty ended in another state."}, "notes": ["The moments are spins alone, and a site's is that within a sphere whose radius is about 0.4 of its atom's shortest bond.", "A label such as Cr1 counts that element's sites, in the structure's order.", "The polarisation is averaged over about 0.1 eV."], "caution": "Some of these results are doubtful; see the notes after them.", "structure": {"cell": {"a": 13.63, "b": 2.934, "c": 4.506, "beta": 89.96}, "sites": [["Cr", "2a", 0, 0, 0], ["Cr", "4i", 0.3431, 0, 0.5032], ["O", "4i", 0.0999, 0, 0.7068], ["O", "4i", 0.2231, 0, 0.3009], ["O", "4i", 0.4385, 0, 0.7973]], "relaxed_in": "r²SCAN+U (U = 1 eV on Cr)", "starting_structure": "a calculated one from the Open Quantum Materials Database"}, "values": {"magnetic_order": "ferromagnetic", "kind_of_order_is_decided_in_this_method": true, "net_moment_μB_per_formula_unit": 2.0, "magnetisation_T": 0.78, "site_moments_μB": {"Cr1": 1.99, "Cr2": 1.83, "O1": -0.17, "O2": -0.1, "O3": -0.17}, "spin_polarisation_at_fermi_level_percent": 100, "whole_band_gap_of_the_insulating_spin_eV": 3.38, "list_of_orders": [{"order": "parallel spins", "energy_meV_per_magnetic_atom": 0}, {"order": "spins opposed in half of the Cr2–Cr2 pairs at 2.93 Å, none of the Cr1–Cr2 pairs at 3.43 Å and none at 3.44 Å", "energy_meV_per_magnetic_atom": 38}, {"order": "spins opposed in 3/8 of the Cr2–Cr2 pairs at 2.93 Å, 1/4 of the Cr1–Cr2 pairs at 3.43 Å and 1/4 at 3.44 Å", "energy_meV_per_magnetic_atom": 83}]}, "measured": ["Measured on CrO2 (P42/mnm): saturation magnetisation 0.647 T (298 K).", "Measured on CrO2 (rutile, P42/mnm): saturation magnetisation 0.647 T (293 K).", "Measured on CrO2 (P42/mnm): saturation magnetisation 0.628 T (approximate, magnetic recording material).", "Measured on CrO2 (P42/mnm): saturation moment per atom 0.69 μB (low-temperature saturation value).", "Measured on CrO2 (P42/mnm): saturation moment per atom 0.677 μB (0 K).", "Measured on CrO2 (P42/mnm): saturation moment per atom 0.677 μB (extrapolated to 0 K)."], "ground_state": {"method": "r²SCAN+U", "program": "dft", "energy_above_hull_meV_per_atom": 54}, "notes_on_the_results": {"notes": ["By their coarse meshes of k-points, the list's energies can be several meV off.", "The crystal lies 54 meV per atom above another structure of this formula, one from the Materials Project in space group P4_2/mnm.", "This is the lowest state found from 19 collinear starts. The list's distances and energies, per Cr, are from rougher runs with fewer k-points, on the structure relaxed from parallel spins. With the two compared states relaxed and with the full k-points, the best other state lies 35 meV per Cr higher. The list leaves out further states, from +111 up.", "The electrons with a U may settle in several states, and this is the lowest that a search found in this cell.", "It is a half-metal, with its gap in the minority spin.", "The crystal comes out as a metal with its U, which suits insulators: a U favours moments, and an order of charges or orbitals that would open a gap can be missed."]}}